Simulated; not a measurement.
{"formula": "AgHg2AlSe4", "space_group": "I-42m", "property": "electronic permittivity and Born charges", "method": {"name": "HSE06 perturbation theory, with the ions held, on the structure from r²SCAN+rVV10", "program": "dft", "known_error": "In our tests of HSE06 on 19 crystals without moments, the electronic permittivity was typically 2% from the measured one, and at worst 35% too low."}, "notes": ["The structure's stability wasn't tested in HSE06.", "The remaining notes are on the crystal's structure and ground state.", "The ground state's two gaps alone don't show whether spin–orbit coupling has inverted the bands.", "r²SCAN+rVV10 puts Cu's and Ag's filled d levels too high, so such a compound's gap is typically 0.6 to 1.1 eV too narrow, and can close."], "caution": "Some of these results are doubtful; see the notes after them.", "values": {"electronic_permittivity": null, "refractive_index": null, "principal_refractive_indices": null, "birefringence": null, "reflectance_below_the_gap": null, "electronic_polarisability_Å3_per_formula_unit": null, "electronic_permittivity_tensor": null, "born_charges_e": null}, "structure": {"cell": {"a": 6.065, "c": 11.549}, "sites": [["Ag", "2a", 0, 0, 0], ["Hg", "4d", 0, 0.5, 0.25], ["Al", "2b", 0, 0, 0.5], ["Se", "8i", 0.233, 0.233, 0.3857]], "relaxed_in": "r²SCAN+rVV10", "starting_structure": "a calculated one from the Alexandria database"}, "ground_state": {"method": "r²SCAN+rVV10", "program": "dft", "energy_above_hull_meV_per_atom": 17, "magnetic_order": "none"}, "notes_on_the_results": {"notes": ["The numbers that follow are only as calculated, and are too unsure to count as results. The response to a field didn't converge with the k-points of our usual mesh, and no finer one was run.", "Electronic permittivity ε∞, with the ions held: 7.33 in the plane of a and b and 7.09 along c, with a mean of 7.25. Well below the gap and above the vibrations, the mean gives a refractive index of 2.693, and the birefringence is 0.046, with the lower index for a field along c.", "Born charges in e, as means over directions: Ag +1.25, Hg +2.84, Al +2.49 (principal values +2.35, +2.35 and +2.77), Se −2.35 (principal values −2.95, −2.55 and −1.56).", "Where the gap without exact exchange is narrow or closed, as it is here, HSE06's electronic permittivity can be far off.", "Spin–orbit coupling may invert the bands, and these values, which leave it out, could then be far off."]}, "run_times": {"this_property": ["HSE06 single point (8 atoms, 36 k-points): 16 s on 16 vCPUs (AMD EPYC).", "HSE06 DFPT permittivity and Born charges with their ground state (8 atoms, 36 k-points): 12 min on 16 vCPUs (AMD EPYC).", "Together these used 3.4 vCPU-hours."]}}